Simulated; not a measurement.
{"series": "dissociative adsorption, as the crystal changes (reaction: H₂O(g) → OH* + H*; face: (110); cover of the other sites: none; site: two bonded surface atoms)", "what_changes": "the crystal", "about": "These values are gathered from the members' own records, and the series may have further members that aren't given here. A pair of members is compared in the methods that have both. The methods disagree on it if two put it in opposite orders, each by more than any stated margin, and it's otherwise too close to tell if one is within that margin. Signs are counted likewise. A percentage is null where the mean size is within the margin. Agreement between methods doesn't show that they're right.", "quantities": [{"quantity": "the barrier from the lowest earlier minimum on the surface to the saddle, in eV", "methods_and_checks": ["Plane-wave PAW DFT on slabs in VASP 6.6.1, with no zero-point terms. A learned potential proposed the structures, r²SCAN+rVV10 converged them, and any other method is a single point on those. This sort of step missed our check against measurements. Against 3 measured activation energies of hydrides' and HCl's sticking on Si(001) and Ge(001), with zero-point terms added and the lowest of our mechanisms for each, r²SCAN+rVV10 was off by 0.33 eV on average (98% of their mean size), and too low in each. On the same structures the error was 0.26 eV (77%) in HSE06-D3(BJ), 0.21 eV (62%) in rev-vdW-DF2, 0.19 eV (57%) in RPBE. An apparent activation energy of sticking is only a rough measure of the saddle's energy from the gas. These checks, and any counts of repeated searches, are from calculations in our DFT code, another code. On our DFT code's structures for 81 cases, VASP's barriers and energies differed from that code's by a mean 0.016 eV in r²SCAN+rVV10 (1.4% of their mean size), by 0.009 eV or less in HSE06-D3(BJ) and RPBE (under 1%), and by 0.031 eV in rev-vdW-DF2 (3%). In the 38 quickest of 64 cases that were repeated whole, r²SCAN+rVV10's values differed by a median 0.013 eV (1%). But three of those searches ended with another path or site, and had values up to fourfold, or 1.5 eV, apart. RPBE has no dispersion term, so can put a state that dispersion binds, as it does a large adsorbed molecule, far too high. The methods' agreement is therefore also counted without it."], "members": [{"member": "GaP, at two bonded surface atoms (bare Ga and bare P)", "r²SCAN+rVV10": 1.52, "HSE06-D3(BJ)": 1.6, "rev-vdW-DF2": 1.46, "RPBE": 1.47}, {"member": "InP, at two bonded surface atoms (bare In and bare P)", "r²SCAN+rVV10": 1.42, "HSE06-D3(BJ)": 1.61, "rev-vdW-DF2": 1.27, "RPBE": 1.39}], "agreement": {"margin": 0.03, "all methods but RPBE": {"on_each_member's_sign": {"agree": 2, "disagree": 0}, "on_each_pair's_order": {"agree": 0, "disagree": 0, "too_close_to_tell": 1}}, "all methods": {"on_each_member's_sign": {"agree": 2, "disagree": 0}, "on_each_pair's_order": {"agree": 0, "disagree": 0, "too_close_to_tell": 1}}, "HSE06-D3(BJ) against r²SCAN+rVV10": {"on_each_member's_sign": {"agree": 2, "disagree": 0}, "on_each_pair's_order": {"agree": 0, "disagree": 0, "too_close_to_tell": 1}, "mean_difference": 0.135, "mean_absolute_difference_as_percent_of_the_mean_size": 9.2, "mean_absolute_difference_in_changes_between_members_as_percent_of_their_mean_size": 110.0}, "rev-vdW-DF2 against r²SCAN+rVV10": {"on_each_member's_sign": {"agree": 2, "disagree": 0}, "on_each_pair's_order": {"agree": 1, "disagree": 0}, "mean_difference": -0.105, "mean_absolute_difference_as_percent_of_the_mean_size": 7.1, "mean_absolute_difference_in_changes_between_members_as_percent_of_their_mean_size": 90.0}, "RPBE against r²SCAN+rVV10": {"on_each_member's_sign": {"agree": 2, "disagree": 0}, "on_each_pair's_order": {"agree": 1, "disagree": 0}, "mean_difference": -0.04, "mean_absolute_difference_as_percent_of_the_mean_size": 2.7, "mean_absolute_difference_in_changes_between_members_as_percent_of_their_mean_size": 20.0}}}, {"quantity": "the largest rise on the whole way from the reactants to the products, any desorption included, in eV", "methods_and_checks": ["Plane-wave PAW DFT on slabs in VASP 6.6.1, with no zero-point terms. A learned potential proposed the structures, r²SCAN+rVV10 converged them, and any other method is a single point on those. This sort of step missed our check against measurements. Against 3 measured activation energies of hydrides' and HCl's sticking on Si(001) and Ge(001), with zero-point terms added and the lowest of our mechanisms for each, r²SCAN+rVV10 was off by 0.33 eV on average (98% of their mean size), and too low in each. On the same structures the error was 0.26 eV (77%) in HSE06-D3(BJ), 0.21 eV (62%) in rev-vdW-DF2, 0.19 eV (57%) in RPBE. An apparent activation energy of sticking is only a rough measure of the saddle's energy from the gas. These checks, and any counts of repeated searches, are from calculations in our DFT code, another code. On our DFT code's structures for 81 cases, VASP's barriers and energies differed from that code's by a mean 0.016 eV in r²SCAN+rVV10 (1.4% of their mean size), by 0.009 eV or less in HSE06-D3(BJ) and RPBE (under 1%), and by 0.031 eV in rev-vdW-DF2 (3%). In the 38 quickest of 64 cases that were repeated whole, r²SCAN+rVV10's values differed by a median 0.013 eV (1%). But three of those searches ended with another path or site, and had values up to fourfold, or 1.5 eV, apart. RPBE has no dispersion term, so can put a state that dispersion binds, as it does a large adsorbed molecule, far too high. The methods' agreement is therefore also counted without it."], "members": [{"member": "GaP, at two bonded surface atoms (bare Ga and bare P)", "r²SCAN+rVV10": 1.52, "HSE06-D3(BJ)": 1.6, "rev-vdW-DF2": 1.46, "RPBE": 1.47}, {"member": "InP, at two bonded surface atoms (bare In and bare P)", "r²SCAN+rVV10": 1.42, "HSE06-D3(BJ)": 1.61, "rev-vdW-DF2": 1.27, "RPBE": 1.39}], "agreement": {"margin": 0.03, "all methods but RPBE": {"on_each_member's_sign": {"agree": 2, "disagree": 0}, "on_each_pair's_order": {"agree": 0, "disagree": 0, "too_close_to_tell": 1}}, "all methods": {"on_each_member's_sign": {"agree": 2, "disagree": 0}, "on_each_pair's_order": {"agree": 0, "disagree": 0, "too_close_to_tell": 1}}, "HSE06-D3(BJ) against r²SCAN+rVV10": {"on_each_member's_sign": {"agree": 2, "disagree": 0}, "on_each_pair's_order": {"agree": 0, "disagree": 0, "too_close_to_tell": 1}, "mean_difference": 0.135, "mean_absolute_difference_as_percent_of_the_mean_size": 9.2, "mean_absolute_difference_in_changes_between_members_as_percent_of_their_mean_size": 110.0}, "rev-vdW-DF2 against r²SCAN+rVV10": {"on_each_member's_sign": {"agree": 2, "disagree": 0}, "on_each_pair's_order": {"agree": 1, "disagree": 0}, "mean_difference": -0.105, "mean_absolute_difference_as_percent_of_the_mean_size": 7.1, "mean_absolute_difference_in_changes_between_members_as_percent_of_their_mean_size": 90.0}, "RPBE against r²SCAN+rVV10": {"on_each_member's_sign": {"agree": 2, "disagree": 0}, "on_each_pair's_order": {"agree": 1, "disagree": 0}, "mean_difference": -0.04, "mean_absolute_difference_as_percent_of_the_mean_size": 2.7, "mean_absolute_difference_in_changes_between_members_as_percent_of_their_mean_size": 20.0}}}, {"quantity": "the saddle's energy from the gas, in eV", "methods_and_checks": ["Plane-wave PAW DFT on slabs in VASP 6.6.1, with no zero-point terms. A learned potential proposed the structures, r²SCAN+rVV10 converged them, and any other method is a single point on those. This sort of step missed our check against measurements. Against 3 measured activation energies of hydrides' and HCl's sticking on Si(001) and Ge(001), with zero-point terms added and the lowest of our mechanisms for each, r²SCAN+rVV10 was off by 0.33 eV on average (98% of their mean size), and too low in each. On the same structures the error was 0.26 eV (77%) in HSE06-D3(BJ), 0.21 eV (62%) in rev-vdW-DF2, 0.19 eV (57%) in RPBE. An apparent activation energy of sticking is only a rough measure of the saddle's energy from the gas. These checks, and any counts of repeated searches, are from calculations in our DFT code, another code. On our DFT code's structures for 81 cases, VASP's barriers and energies differed from that code's by a mean 0.016 eV in r²SCAN+rVV10 (1.4% of their mean size), by 0.009 eV or less in HSE06-D3(BJ) and RPBE (under 1%), and by 0.031 eV in rev-vdW-DF2 (3%). In the 38 quickest of 64 cases that were repeated whole, r²SCAN+rVV10's values differed by a median 0.013 eV (1%). But three of those searches ended with another path or site, and had values up to fourfold, or 1.5 eV, apart. RPBE has no dispersion term, so can put a state that dispersion binds, as it does a large adsorbed molecule, far too high. The methods' agreement is therefore also counted without it."], "members": [{"member": "GaP, at two bonded surface atoms (bare Ga and bare P)", "r²SCAN+rVV10": 0.42, "HSE06-D3(BJ)": 0.56, "rev-vdW-DF2": 0.51, "RPBE": 0.94}, {"member": "InP, at two bonded surface atoms (bare In and bare P)", "r²SCAN+rVV10": 0.43, "HSE06-D3(BJ)": 0.68, "rev-vdW-DF2": 0.42, "RPBE": 0.9}], "agreement": {"margin": 0.03, "all methods but RPBE": {"on_each_member's_sign": {"agree": 2, "disagree": 0}, "on_each_pair's_order": {"agree": 0, "disagree": 1}}, "all methods": {"on_each_member's_sign": {"agree": 2, "disagree": 0}, "on_each_pair's_order": {"agree": 0, "disagree": 1}}, "HSE06-D3(BJ) against r²SCAN+rVV10": {"on_each_member's_sign": {"agree": 2, "disagree": 0}, "on_each_pair's_order": {"agree": 0, "disagree": 0, "too_close_to_tell": 1}, "mean_difference": 0.195, "mean_absolute_difference_as_percent_of_the_mean_size": 45.9, "mean_absolute_difference_in_changes_between_members_as_percent_of_their_mean_size": null}, "rev-vdW-DF2 against r²SCAN+rVV10": {"on_each_member's_sign": {"agree": 2, "disagree": 0}, "on_each_pair's_order": {"agree": 0, "disagree": 0, "too_close_to_tell": 1}, "mean_difference": 0.04, "mean_absolute_difference_as_percent_of_the_mean_size": 11.8, "mean_absolute_difference_in_changes_between_members_as_percent_of_their_mean_size": null}, "RPBE against r²SCAN+rVV10": {"on_each_member's_sign": {"agree": 2, "disagree": 0}, "on_each_pair's_order": {"agree": 0, "disagree": 0, "too_close_to_tell": 1}, "mean_difference": 0.495, "mean_absolute_difference_as_percent_of_the_mean_size": 116.5, "mean_absolute_difference_in_changes_between_members_as_percent_of_their_mean_size": null}}}, {"quantity": "the adsorption energy, in eV", "methods_and_checks": ["Plane-wave PAW DFT on slabs in VASP 6.6.1, with no zero-point terms. A learned potential proposed the structures, r²SCAN+rVV10 converged them, and any other method is a single point on those. This sort of step missed our check against measurements. Against 3 measured activation energies of hydrides' and HCl's sticking on Si(001) and Ge(001), with zero-point terms added and the lowest of our mechanisms for each, r²SCAN+rVV10 was off by 0.33 eV on average (98% of their mean size), and too low in each. On the same structures the error was 0.26 eV (77%) in HSE06-D3(BJ), 0.21 eV (62%) in rev-vdW-DF2, 0.19 eV (57%) in RPBE. An apparent activation energy of sticking is only a rough measure of the saddle's energy from the gas. These checks, and any counts of repeated searches, are from calculations in our DFT code, another code. On our DFT code's structures for 81 cases, VASP's barriers and energies differed from that code's by a mean 0.016 eV in r²SCAN+rVV10 (1.4% of their mean size), by 0.009 eV or less in HSE06-D3(BJ) and RPBE (under 1%), and by 0.031 eV in rev-vdW-DF2 (3%). In the 38 quickest of 64 cases that were repeated whole, r²SCAN+rVV10's values differed by a median 0.013 eV (1%). But three of those searches ended with another path or site, and had values up to fourfold, or 1.5 eV, apart. RPBE has no dispersion term, so can put a state that dispersion binds, as it does a large adsorbed molecule, far too high. The methods' agreement is therefore also counted without it."], "members": [{"member": "GaP, at two bonded surface atoms (bare Ga and bare P)", "r²SCAN+rVV10": -1.1, "HSE06-D3(BJ)": -1.04, "rev-vdW-DF2": -0.95, "RPBE": -0.52}, {"member": "InP, at two bonded surface atoms (bare In and bare P)", "r²SCAN+rVV10": -0.99, "HSE06-D3(BJ)": -0.92, "rev-vdW-DF2": -0.85, "RPBE": -0.49}], "agreement": {"margin": 0.03, "all methods but RPBE": {"on_each_member's_sign": {"agree": 2, "disagree": 0}, "on_each_pair's_order": {"agree": 1, "disagree": 0}}, "all methods": {"on_each_member's_sign": {"agree": 2, "disagree": 0}, "on_each_pair's_order": {"agree": 0, "disagree": 0, "too_close_to_tell": 1}}, "HSE06-D3(BJ) against r²SCAN+rVV10": {"on_each_member's_sign": {"agree": 2, "disagree": 0}, "on_each_pair's_order": {"agree": 1, "disagree": 0}, "mean_difference": 0.065, "mean_absolute_difference_as_percent_of_the_mean_size": 6.2, "mean_absolute_difference_in_changes_between_members_as_percent_of_their_mean_size": 9.1}, "rev-vdW-DF2 against r²SCAN+rVV10": {"on_each_member's_sign": {"agree": 2, "disagree": 0}, "on_each_pair's_order": {"agree": 1, "disagree": 0}, "mean_difference": 0.145, "mean_absolute_difference_as_percent_of_the_mean_size": 13.9, "mean_absolute_difference_in_changes_between_members_as_percent_of_their_mean_size": 9.1}, "RPBE against r²SCAN+rVV10": {"on_each_member's_sign": {"agree": 2, "disagree": 0}, "on_each_pair's_order": {"agree": 0, "disagree": 0, "too_close_to_tell": 1}, "mean_difference": 0.54, "mean_absolute_difference_as_percent_of_the_mean_size": 51.7, "mean_absolute_difference_in_changes_between_members_as_percent_of_their_mean_size": 72.7}}}, {"quantity": "the reaction energy, in eV", "methods_and_checks": ["Plane-wave PAW DFT on slabs in VASP 6.6.1, with no zero-point terms. A learned potential proposed the structures, r²SCAN+rVV10 converged them, and any other method is a single point on those. This sort of step missed our check against measurements. Against 3 measured activation energies of hydrides' and HCl's sticking on Si(001) and Ge(001), with zero-point terms added and the lowest of our mechanisms for each, r²SCAN+rVV10 was off by 0.33 eV on average (98% of their mean size), and too low in each. On the same structures the error was 0.26 eV (77%) in HSE06-D3(BJ), 0.21 eV (62%) in rev-vdW-DF2, 0.19 eV (57%) in RPBE. An apparent activation energy of sticking is only a rough measure of the saddle's energy from the gas. These checks, and any counts of repeated searches, are from calculations in our DFT code, another code. On our DFT code's structures for 81 cases, VASP's barriers and energies differed from that code's by a mean 0.016 eV in r²SCAN+rVV10 (1.4% of their mean size), by 0.009 eV or less in HSE06-D3(BJ) and RPBE (under 1%), and by 0.031 eV in rev-vdW-DF2 (3%). In the 38 quickest of 64 cases that were repeated whole, r²SCAN+rVV10's values differed by a median 0.013 eV (1%). But three of those searches ended with another path or site, and had values up to fourfold, or 1.5 eV, apart. RPBE has no dispersion term, so can put a state that dispersion binds, as it does a large adsorbed molecule, far too high. The methods' agreement is therefore also counted without it."], "members": [{"member": "GaP, at two bonded surface atoms (bare Ga and bare P)", "r²SCAN+rVV10": -0.8, "HSE06-D3(BJ)": -0.73, "rev-vdW-DF2": -0.68, "RPBE": -0.29}, {"member": "InP, at two bonded surface atoms (bare In and bare P)", "r²SCAN+rVV10": -0.47, "HSE06-D3(BJ)": -0.39, "rev-vdW-DF2": -0.36, "RPBE": -0.06}], "agreement": {"margin": 0.03, "all methods but RPBE": {"on_each_member's_sign": {"agree": 2, "disagree": 0}, "on_each_pair's_order": {"agree": 1, "disagree": 0}}, "all methods": {"on_each_member's_sign": {"agree": 2, "disagree": 0}, "on_each_pair's_order": {"agree": 1, "disagree": 0}}, "HSE06-D3(BJ) against r²SCAN+rVV10": {"on_each_member's_sign": {"agree": 2, "disagree": 0}, "on_each_pair's_order": {"agree": 1, "disagree": 0}, "mean_difference": 0.075, "mean_absolute_difference_as_percent_of_the_mean_size": 11.8, "mean_absolute_difference_in_changes_between_members_as_percent_of_their_mean_size": 3.0}, "rev-vdW-DF2 against r²SCAN+rVV10": {"on_each_member's_sign": {"agree": 2, "disagree": 0}, "on_each_pair's_order": {"agree": 1, "disagree": 0}, "mean_difference": 0.115, "mean_absolute_difference_as_percent_of_the_mean_size": 18.1, "mean_absolute_difference_in_changes_between_members_as_percent_of_their_mean_size": 3.0}, "RPBE against r²SCAN+rVV10": {"on_each_member's_sign": {"agree": 2, "disagree": 0}, "on_each_pair's_order": {"agree": 1, "disagree": 0}, "mean_difference": 0.46, "mean_absolute_difference_as_percent_of_the_mean_size": 72.4, "mean_absolute_difference_in_changes_between_members_as_percent_of_their_mean_size": 30.3}}}]}